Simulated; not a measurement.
{"formula": "LaMgCu2", "space_group": "R-3m", "property": "relaxed structure and formation energy", "method": {"name": "r²SCAN", "program": "dft", "known_error": "On alloys and other crystals with few anions or none in our tests, it missed measured formation enthalpies by 0.05 eV per atom and volumes by 1.5% on average. Its competing phases and elements may have used any of our builds. Put on one zero, their energies agreed within 0.13 meV per atom in nine of ten, but about one magnetic run in fifty ended in another state."}, "notes": ["A learned potential took the relaxation's first steps, and DFT finished it. No distortion of lower symmetry was looked for, except any that an order of spins or orbitals brings, so the crystal may be unstable against one.", "The hull is built from a list of measured and predicted phases of these elements, in the same method. Most of those were relaxed by a learned potential and then loosely by DFT, which in a few left the potential's cell as it was.", "In our tests the cohesive energies of 22 transition metals missed by 0.4 eV per atom on average, and a compound carries its elements' errors in proportion.", "The states at the Fermi level are averaged over about 0.1 eV.", "The formation energy is relative to double hcp La, hcp Mg and fcc Cu."], "values": {"formation_energy_eV_per_atom": -0.15, "energy_above_hull_meV_per_atom": 29, "cohesive_energy_eV_per_atom": 3.51, "band_gap_eV": 0.0, "states_at_fermi_level_per_eV_per_atom": 0.7, "unenhanced_sommerfeld_coefficient_mJ_per_K2_per_mol_of_atoms": 1.65, "density_g_per_cm3": 5.76, "volume_Å3_per_atom": 20.92, "magnetic_order": "none", "dimensions_of_bonding": 3, "is_polar": false, "nearest_neighbours_Å": {"Mg–Cu": 2.68, "La–Cu": 2.87}, "neighbours": {"La": "8 Cu (2 at 2.87 and 6 at 3.19 Å) and 6 Mg at 3.52 Å", "Mg": "6 Cu at 2.68 Å and 6 La at 3.52 Å [distorted icosahedron]", "Cu": "3 Mg at 2.68 Å, 3 Cu at 2.83 Å and 4 La (1 at 2.87 and 3 at 3.19 Å)"}, "lowest_mixture_of_other_formulas": [{"formula": "LaMg2Cu", "space_group": "Cmcm", "share_of_atoms": 0.429, "formation_energy_eV_per_atom": -0.171, "structure_is_from": "OQMD"}, {"formula": "LaCu2", "space_group": "P6/mmm", "share_of_atoms": 0.321, "formation_energy_eV_per_atom": -0.195, "structure_is_from": "the Materials Project"}, {"formula": "LaMgCu5", "space_group": "Pnma", "share_of_atoms": 0.25, "formation_energy_eV_per_atom": -0.171, "structure_is_from": "Alexandria"}], "energy_above_that_mixture_meV_per_atom": 29}, "structure": {"cell": {"a": 4.543, "c": 14.048}, "sites": [["La", "3a", 0, 0, 0], ["Mg", "3b", 0, 0, 0.5], ["Cu", "6c", 0, 0, 0.2046]], "relaxed_in": "r²SCAN", "before_relaxation": {"source": "a calculated one from the Alexandria database", "space_group": "R-3m", "cell": {"a": 4.573, "c": 13.993}, "sites": [["La", "3a", 0, 0, 0], ["Mg", "3b", 0, 0, 0.5], ["Cu", "6c", 0, 0, 0.2077]]}}, "notes_on_the_results": {"notes": ["Another structure of this formula, one from the Materials Project in space group P6_3/mmc, is level with the crystal, and has nearly the same volume.", "No lower state came from starting with parallel or opposed spins. The first, coarse run had moments, which died in the relaxation."]}, "run_times": {"relaxation_and_ground_state": ["The learned potential PET-MAD, first guess at the structure, which DFT may not use (4 atoms): 11 s on 4 vCPUs (AMD EPYC).", "r²SCAN single point, 8 runs: from 5 s (4 atoms, 432 k-points, light settings) to 21 s (8 atoms, 216 k-points, spin-polarised, light settings) on 4 vCPUs, summing to 73 s.", "r²SCAN single point (8 atoms, 256 k-points, spin-polarised, light settings): 8 s on 16 vCPUs (AMD EPYC).", "r²SCAN relaxation (4 atoms, 448 k-points, spin-polarised, 5 steps): 18 s on 4 vCPUs (AMD EPYC).", "r²SCAN relaxation (4 atoms, 2,700 k-points, 5 steps): 11 s on 16 vCPUs (AMD EPYC).", "r²SCAN single point with band energies (4 atoms, 675 k-points, bands at 292 k-points): 14 s on 4 vCPUs (Intel Xeon).", "Together these used 13 vCPU-minutes."]}}